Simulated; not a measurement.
{"formula": "GdRh3B", "space_group": "Pm-3m", "property": "plasma frequency and Fermi velocity", "method": {"name": "r²SCAN", "program": "The DFT code and BoltzTraP2 26.3.1", "known_error": "In our tests on 28 metals, its plasma frequencies missed the measured ones by 13% in the median and were mostly too high, most of all in the magnets Fe and FeSn, at 1.7 and 2.6 times the measured."}, "notes": ["BoltzTraP2 interpolated the bands from 110 irreducible k-points. The sums over the Fermi surface are at 300 K, without spin–orbit coupling. The plasma frequency is Drude's, unscreened. All electrons are taken to have one mean free path λ, which isn't calculated. Correlations that make electrons heavier are left out.", "These are the figures of the magnetic order that is given, and can change much with that order.", "The remaining notes are on the crystal's structure and ground state.", "r²SCAN can choose the wrong magnetic order in a metal."], "values": {"plasma_frequency_eV": 3.53, "rms_fermi_velocity_1e5_m_per_s": 3.99, "resistivity_times_mean_free_path_1e-16_ohm_m2": 18.4, "spin_polarisation_of_current_percent": 31}, "structure": {"cell": {"a": 4.193}, "sites": [["Gd", "1a", 0, 0, 0], ["Rh", "3c", 0, 0.5, 0.5], ["B", "1b", 0.5, 0.5, 0.5]], "relaxed_in": "r²SCAN", "starting_structure": "a measured one from the Crystallography Open Database"}, "ground_state": {"method": "r²SCAN", "program": "dft", "energy_above_hull_meV_per_atom": 0, "magnetic_order": "ferromagnetic"}, "notes_on_the_results": {"notes": ["The mean plasma frequency is 2.85 eV for the majority spin and 2.08 eV for the minority spin, which add in squares. In these sums the two spins have 0.25 and 0.19 states per eV and atom, with root-mean-square velocities of 4.29 and 3.56 × 10⁵ m/s. With one relaxation time, the current's spin polarisation is 31%, in favour of the majority spin."]}, "run_times": {"this_property": ["r²SCAN single point with band energies, 2 runs (5 atoms, 1,458 k-points, spin-polarised): 11 s (bands at 56 k-points) and 12 s (bands at 110 k-points) on 4 vCPUs (AMD EPYC).", "r²SCAN single point with band energies (5 atoms, 1,458 k-points, bands at 320 k-points, spin-polarised): 11 s on 16 vCPUs (AMD EPYC).", "BoltzTraP2, band interpolation and Boltzmann transport, 2 runs (5 atoms, 10 bands): 8 s (56 irreducible k-points) and 8 s (110 irreducible k-points) on 4 vCPUs (Intel Xeon).", "Together these used 5.5 vCPU-minutes."]}}